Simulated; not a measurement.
{"formula": "Rb2NaTcF6", "space_group": "I4/mmm", "property": "relaxed structure and formation energy", "method": {"name": "r²SCAN", "program": "dft", "known_error": "On oxides and halides in our tests, it missed measured formation enthalpies by 0.07 eV per atom and volumes by 1% on average. Its competing phases and elements may have used any of our builds. Put on one zero, their energies agreed within 0.13 meV per atom in nine of ten, but about one magnetic run in fifty ended in another state."}, "notes": ["The hull is built from a list of measured and predicted phases of these elements, in the same method. Most of those were relaxed by a learned potential and then loosely by DFT, which in a few left the potential's cell as it was.", "In our tests the cohesive energies of 22 transition metals missed by 0.4 eV per atom on average, and a compound carries its elements' errors in proportion.", "The density takes Tc's mass number as 98.", "A label such as F1 counts that element's sites, in the structure's order.", "The formation energy is relative to bcc Rb, bcc Na, hcp Tc and F₂ molecules.", "Our list of phases has no other structure of this formula, so none was compared.", "Technetium has no stable isotope, so this crystal is radioactive.", "Its gap is called direct or indirect in the zone of the magnetic cell, which is twice as large as the crystal's primitive cell and folds its bands.", "r²SCAN can choose the wrong magnetic order, or give one to a crystal that really has none."], "caution": "Some of these results are doubtful; see the notes after them.", "structure": {"cell": {"a": 6.08, "c": 8.439}, "sites": [["Rb", "4d", 0, 0.5, 0.25], ["Na", "2a", 0, 0, 0], ["Tc", "2b", 0, 0, 0.5], ["F", "4e", 0, 0, 0.2656], ["F", "8h", 0.2614, 0.2614, 0]], "relaxed_in": "r²SCAN", "before_relaxation": {"source": "a calculated one from the Alexandria database", "space_group": "I4/mmm", "cell": {"a": 6.189, "c": 8.632}, "sites": [["Rb", "4d", 0, 0.5, 0.25], ["Na", "2a", 0, 0, 0], ["Tc", "2b", 0, 0, 0.5], ["F", "4e", 0, 0, 0.2664], ["F", "8h", 0.2633, 0.2633, 0]]}}, "values": {"formation_energy_eV_per_atom": -2.767, "energy_above_hull_meV_per_atom": 49, "cohesive_energy_eV_per_atom": 4.18, "band_gap_eV": 0.88, "gap_is_direct": false, "least_direct_gap_eV": 0.89, "density_g_per_cm3": 4.32, "volume_Å3_per_atom": 15.6, "magnetic_order": "antiferromagnetic", "kind_of_order_is_decided_in_this_method": false, "net_moment_μB_per_formula_unit": 0.0, "dimensions_of_bonding": 3, "is_polar": false, "nearest_neighbours_Å": {"Tc–F": 1.98, "Na–F": 2.24, "Rb–F": 3.01}, "neighbours": {"Rb": "12 F (8 at 3.01 and 4 at 3.04 Å) [RbF₁₂ cuboctahedron]", "Na": "6 F (2 at 2.24 and 4 at 2.25 Å) [NaF₆ octahedron]", "Tc": "6 F (2 at 1.98 and 4 at 2.05 Å) [TcF₆ octahedron]", "F1": "1 Tc at 1.98 Å, 1 Na at 2.24 Å and 4 Rb at 3.04 Å", "F2": "1 Tc at 2.05 Å, 1 Na at 2.25 Å and 4 Rb at 3.01 Å"}, "shortest_distances_of_other_pairs_Å": {"Rb–Na": 3.7, "Rb–Tc": 3.7}, "lowest_mixture_of_other_formulas": [{"formula": "Rb2TcF6", "space_group": "P-3m1", "share_of_atoms": 0.675, "formation_energy_eV_per_atom": -2.873}, {"formula": "NaF", "space_group": "Fm-3m", "share_of_atoms": 0.2, "formation_energy_eV_per_atom": -2.951, "structure_is_from": "the Materials Project"}, {"formula": "RbF", "space_group": "Fm-3m", "share_of_atoms": 0.1, "formation_energy_eV_per_atom": -2.87, "structure_is_from": "the Materials Project"}, {"formula": "Tc", "share_of_atoms": 0.025}], "energy_above_that_mixture_meV_per_atom": 49}, "notes_on_the_results": {"notes": ["DFT reaches this structure both by itself and after a learned potential has taken the relaxation's first steps. No distortion of lower symmetry was looked for, except any that an order of spins or orbitals brings, so the crystal may be unstable against one.", "The lowest orders that were compared lie within 1 meV per magnetic atom of each other, so in this method the crystal would order only below about 10 K, if at all, unless other pairs of spins couple more strongly.", "Through its 6 F, Na shares corners with 6 Tc. Through its 6 F, Tc shares corners with 6 Na. That count leaves out Rb.", "The magnetic order is undecided, since the lowest states are too close to rank with confidence.", "The gap depends on the order: in r²SCAN and on the same k-points, another state, with a net moment of 2.0 μB per formula unit, has a gap that is 0.08 eV narrower.", "Without a U, the gap in r²SCAN of a compound with moments on an open d shell can be several times too narrow."]}, "run_times": {"relaxation_and_ground_state": ["The learned potential PET-MAD, first guess at the structure, which DFT may not use (10 atoms): 11 s on 4 vCPUs (Intel Xeon).", "r²SCAN single point, 11 runs: from 7 s (10 atoms, 75 k-points, light settings) to 27 s (20 atoms, 108 k-points, spin-polarised) on 4 vCPUs (Intel Xeon), summing to 2.6 min.", "r²SCAN relaxation, 2 runs (10 atoms, spin-polarised): 5 s (6×6×6 k-mesh, 2 steps) and 16 s (5×5×5 k-mesh, 8 steps) on 16 vCPUs (Intel Xeon).", "r²SCAN relaxation (10 atoms, 75 k-points, spin-polarised, 6 steps): 18 s on 4 vCPUs (Intel Xeon).", "r²SCAN single point with band energies, 2 runs (20 atoms, 108 k-points, spin-polarised): 13 s (bands at 36 k-points) and 39 s (bands at 66 k-points) on 16 vCPUs (Intel Xeon).", "Together these used 32 vCPU-minutes."]}}